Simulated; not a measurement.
{"title": "On bare bixbyite In₂O₃(111), WF₆ converts the oxide: one In atom leaves with F ligands, and the rest of the reagent stays", "sort": "conversion", "process": "A model of a step in thermal atomic layer etching. Materials and reagents are varied systematically, so this pair needn't be a known or workable etch.", "surface": "bare bixbyite In₂O₃(111). The reacting atom is one of the top In atoms, chosen for its low coordination. It starts with 5 O as neighbours.", "notation": "Each energy is that of its equation's right side less the left, so it's negative where energy is released. What isn't in square brackets is a gas.", "series": [{"series": "On oxides, WF₆ converts the oxide: a metal atom leaves with F ligands, and the rest of the reagent stays", "what_changes": "the surface", "here": "bare bixbyite In₂O₃(111)"}, {"series": "On the (111) face of a bixbyite oxide, WF₆ converts the oxide: a metal atom leaves with F ligands, and the rest of the reagent stays", "what_changes": "the compound", "here": "In₂O₃"}, {"series": "On bare bixbyite In₂O₃(111), a reagent converts the oxide: one In atom leaves with F ligands, and the rest of the reagent stays", "what_changes": "the reagent", "here": "WF₆"}], "method": {"slab": "The slab was cut from the bulk crystal, with 3 trilayers, of which the lowest is held. Its back is bare and relaxed. For this record DFT relaxed all but the 40 held atoms of the slab's 120 (In₄₈O₇₂), in a periodic cell of 14.32 by 14.32 Å at 120° (1.78 nm²) that is 27.5 Å high.", "dft": "Plane-wave PAW DFT in our DFT code, with a cutoff of 570 eV (around which the plane waves fade out), the Γ point alone, Gaussian smearing of 0.02 eV and a dipole correction. Each gas is one molecule in a box, at the same cutoff. Structures were converged on r²SCAN+rVV10's own forces, to 0.03 eV/Å unless a doubt says otherwise, by our optimiser, in which a learned potential only chooses the next point. Each energy is then a single point with a search for lower electronic states, magnetic ones included. The values in HSE06-D3(BJ), rev-vdW-DF2, RPBE and ωB97M-V are such single points on r²SCAN+rVV10's structures, and not those methods' own minima or saddles. RPBE has no dispersion term, so can put a state that dispersion binds, as it does a large adsorbed molecule, far too high.", "search": "Each changed surface was searched with the potential PET-MAD-S 1.6, learned from r²SCAN without spin, with D3(BJ) added, in 480 relaxations from random starts, short hot dynamics, ligands placed anew and hops of anions. Only forms in which every ligand is whole and bonded to some metal atom or the new centre, and no other metal atom has moved by over 1.6 Å, were counted. Those counts include a deeper search, from new starts and with more moves of anions, for the surface with 1 W in place of its In atom, and 3 F adsorbed. Molecules' shapes and spins were searched with the learned potential OrbMol-v2. DFT relaxed the lowest one or few of each, and its own lowest is given. A lower form may exist."}, "known_errors": ["This sort of step hasn't been checked against measurements on surfaces.", "A search with twice the effort and another seed led DFT to a form of one of the changed surfaces over 0.1 eV lower in 11 of 46 repeated cases (by up to 1.33 eV). Those repeats were made without any deeper search. On halides, slabs with 1.5 to 2.1 times the atoms changed 12 cases' energies by 0.076 eV on average (2.1% of their mean size), and by at most 0.22. VASP, on the same structures and where it found the same total moments, changed 26 cases' energies by 0.035 eV on average (1.3% of their mean size), and by at most 0.18. A finer k-mesh changed 24 cases' energies by 0.007 eV on average (0.2% of their mean size), and by at most 0.08.", "With two or more ligands on the atom, one search alone can miss a far lower form. ", "Molecules and crystals passed our check of the changes between like cases, against measured or tabulated enthalpies, which include the vibrations that these energies lack. r²SCAN+rVV10's mean errors, with their shares of the enthalpies' mean size, were 0.17 eV (5%) for 19 sublimations of halides, 0.10 eV (9%) for 13 gaseous dimers and adducts, 0.31 eV (33%) for 9 gas reactions that each exchange two to four F for Cl (half of it from InF₃ alone) and 0.33 eV (35%) for 4 reactions that form gaseous acetylacetonates. In the first two groups its values mostly lie above the enthalpies. On r²SCAN+rVV10's structures the four shares were 4, 8, 50 and 52% in HSE06-D3(BJ); 11, 10, 39 and 46% in rev-vdW-DF2; 43, 42, 41 and 53% in RPBE; 4, 5, 35 and 24% in ωB97M-V.", "Energies are electronic ones, extrapolated to no smearing, with no zero-point, thermal or entropy terms and no spin–orbit coupling. They hold for this slab and coverage, and the slab's size wasn't varied for this case.", "These are differences between minima. No barrier was calculated, nor any decomposition of the ligands, and each gas is the one written molecule, though some would condense or form larger ones.", "A conversion counts from the free reagent and the bare surface, so it includes the binding of all that stays. The merely adsorbed reagent may lie far lower, so a negative value doesn't show that the oxide is etched."], "values": [{"quantity": "energy of the conversion", "definition": "[the starting surface] + WF₆ → [the surface with 1 W in place of its In atom, and 3 F adsorbed] + InF₃", "eV": {"r²SCAN+rVV10": -0.32, "HSE06-D3(BJ)": -0.52, "rev-vdW-DF2": -0.24, "RPBE": -0.33, "ωB97M-V": -0.72}, "agreement": "The 4 methods with dispersion agree on the sign, and span 0.48 eV, or 150% of r²SCAN+rVV10's value. RPBE, without dispersion, has the same sign as r²SCAN+rVV10."}], "notes": ["HSE06-D3(BJ)'s values are less sure, since the program warned of the surface with 1 W in place of its In atom, and 3 F adsorbed (dispersion reference change).", "D3's coefficients for W switch near these structures, by a step of about 0.11 eV for each such atom, so HSE06-D3(BJ)'s values, and any that build on them, are less sure."], "states": {"about": "All of these are r²SCAN+rVV10's, unless a key names another method. An atom's number is its place in the cell, and a bonded neighbour is any atom within about 1.3 times the sum of the covalent radii. A slab's gap and edges are those of the whole thin slab at its k-points, surface states and underside included, so they aren't the material's own. Where a molecule has no bound empty level, its LUMO is a state of its box. The dipole is the whole cell's, and is positive where its positive end is on top. Numbers differ from state to state. Positions are those of the reacting atom, its ligands and their bonded neighbours, or of the atoms around a vacancy, with the vacuum along +z.", "each": [{"state": "the starting surface", "formula": "In₄₈O₇₂", "bonded_neighbours_Å": {"In107": "O116 2.10, O78 2.13, O109 2.13, O110 2.15, O89 2.30"}, "bonds_that_tie_it_to_the_surface_Å": {"In107": [2.1, 2.13, 2.13, 2.15, 2.3]}, "bader_charges_e": {"In107": 1.91}, "gap_eV": {"r²SCAN+rVV10": 1.42, "HSE06-D3(BJ)": 2.39}, "band_edges_from_the_vacuum_eV": {"r²SCAN+rVV10": {"highest_filled": -6.51, "lowest_empty": -5.09}, "HSE06-D3(BJ)": {"highest_filled": -7.19, "lowest_empty": -4.8}}, "dipole_e_Å": 0.0, "positions_Å": "O78 5.51 3.12 10.99; O89 3.23 4.23 12.35; In107 5.17 3.21 13.09; O109 6.97 2.15 13.48; O110 5.53 5.29 13.48; O116 3.66 1.83 13.58"}, {"state": "WF₆", "formula": "WF₆", "bonded_neighbours_Å": {"W1": "F2 1.84, F3 1.84, F7 1.84, F5 1.84, F4 1.84, F6 1.84"}, "bader_charges_e": {"W1": 3.51, "F7": -0.58}}, {"state": "the surface with 1 W in place of its In atom, and 3 F adsorbed", "formula": "In₄₇WO₇₂F₃", "other_starts_relaxed_by_dft_lie_higher_by_eV": [0.0, 0.0, 0.13], "bonded_neighbours_Å": {"W120": "O115 1.78, O108 1.81, O78 1.84, O109 1.84, O89 2.21"}, "bonds_that_tie_it_to_the_surface_Å": {"W120": [1.78, 1.81, 1.84, 1.84, 2.21]}, "ligands'_bonds_to_metal_atoms_Å": ["F: F121–In101 2.21, F121–In107 2.27", "F: F122–In99 2.15, F122–In103 2.35", "F: F123–In102 2.18, F123–In105 2.21"], "bader_charges_e": {"W120": 3.0, "F121": -0.79, "F122": -0.78, "F123": -0.77, "sum over the ligands": -2.34}, "gap_eV": {"r²SCAN+rVV10": 1.32, "HSE06-D3(BJ)": 2.29}, "band_edges_from_the_vacuum_eV": {"r²SCAN+rVV10": {"highest_filled": -6.93, "lowest_empty": -5.61}, "HSE06-D3(BJ)": {"highest_filled": -7.65, "lowest_empty": -5.36}}, "dipole_e_Å": -0.6, "positions_Å": "O78 5.64 3.00 11.16; O89 3.43 4.01 12.12; In99 7.38 -0.21 12.95; In101 10.68 6.37 12.97; In102 3.40 6.09 12.92; In103 10.93 0.14 13.20; In105 1.77 2.97 13.11; In107 8.74 9.41 13.18; O108 6.93 2.63 13.50; O109 5.44 5.02 13.46; O115 4.18 2.09 13.66; W120 5.33 3.25 12.96; F121 10.20 8.08 14.30; F122 9.00 -0.60 14.32; F123 2.27 4.79 14.26"}, {"state": "InF₃", "formula": "InF₃", "bonded_neighbours_Å": {"In1": "F4 1.92, F3 1.92, F2 1.92"}, "bader_charges_e": {"In1": 2.05, "F2": -0.68, "F3": -0.68, "F4": -0.68}, "homo_lumo_gap_eV": {"r²SCAN+rVV10": 5.51, "HSE06-D3(BJ)": 6.92}, "positions_Å": "In1 8.19 8.15 8.05; F2 9.16 8.44 6.41; F3 6.85 6.77 8.14; F4 8.56 9.23 9.59"}]}, "run_times": ["r²SCAN+rVV10 relaxation in our DFT code, with the learned potential PET-MAD choosing the steps, 5 runs (120 to 123 atoms): 43 to 302 s each on 16 vCPUs (AMD EPYC, Intel Xeon).", "r²SCAN+rVV10 single point in our DFT code, with a search for lower electronic states, 5 runs (120 to 123 atoms): 70 to 201 s each on 16 vCPUs (AMD EPYC).", "search for low forms with the learned potential PET-MAD and D3(BJ), 3 runs (122 to 123 atoms): 1,758 to 3,327 s each on 16 vCPUs (AMD EPYC).", "search for low forms with the learned potential PET-MAD and D3(BJ), 2 runs (120 to 122 atoms): 1,525 to 2,192 s each on 32 vCPUs (AMD EPYC).", "rev-vdW-DF2 single point in our DFT code, with a search for lower electronic states, 2 runs (120 to 123 atoms): 56 to 84 s each on 16 vCPUs (AMD EPYC).", "RPBE single point in our DFT code, with a search for lower electronic states, 2 runs (120 to 123 atoms): 35 to 77 s each on 16 vCPUs (AMD EPYC).", "HSE06-D3(BJ) single point in our DFT code, with a search for lower electronic states (120 atoms): 15 s on one H100.", "ωB97M-V single point in our DFT code, with a search for lower electronic states, 2 runs (120 to 123 atoms): 31 to 37 s each on one H200.", "search for a molecule's low forms with the learned potential OrbMol-v2, 2 runs (4 to 7 atoms): 20 to 25 s each on 8 vCPUs (AMD EPYC).", "r²SCAN+rVV10 relaxation of a molecule in our DFT code, with the learned potential OrbMol-v2 choosing the steps, 2 runs (4 to 7 atoms): 17 to 20 s each on 16 vCPUs (AMD EPYC).", "r²SCAN+rVV10 single point of a molecule in our DFT code, with a search for lower electronic states, 2 runs (4 to 7 atoms): 34 to 41 s each on 8 vCPUs (AMD EPYC).", "rev-vdW-DF2 single point of a molecule in our DFT code, with a search for lower electronic states, 2 runs (4 to 7 atoms): 21 to 24 s each on 8 vCPUs (AMD EPYC).", "RPBE single point of a molecule in our DFT code, with a search for lower electronic states, 2 runs (4 to 7 atoms): 11 to 15 s each on 8 vCPUs (AMD EPYC).", "HSE06-D3(BJ) single point of a molecule in our DFT code, with a search for lower electronic states (7 atoms): 8 s on one H200.", "ωB97M-V single point of a molecule in our DFT code, with a search for lower electronic states (7 atoms): 12 s on one H200.", "HSE06-D3(BJ) single point in our DFT code, with a search for lower electronic states (123 atoms): 15 s on one H200.", "HSE06-D3(BJ) single point of a molecule in our DFT code, with a search for lower electronic states (4 atoms): 23 s on 8 vCPUs (AMD EPYC).", "ωB97M-V single point of a molecule in our DFT code, with a search for lower electronic states (4 atoms): 58 s on 8 vCPUs (AMD EPYC)."]}